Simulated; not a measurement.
{"formula": "La3FeGa5", "space_group": "P-62m", "property": "magnetocrystalline anisotropy and orbital moments", "method": {"name": "r²SCAN with spin–orbit coupling, in the projected form, by second variation, summed by tetrahedra", "program": "dft", "known_error": "On 20 ferromagnetic metals in our tests, given their measured structures and orders, it had the measured easy direction for 16 and the anisotropy constant within a factor of two for 10, but another order can reverse its sign. r²SCAN has no unique form for spins that can tilt. On 60 random magnets with small cells, in the DFT code but with smearing, older PAW data and coarser k-meshes, the spin–orbit part in its multicollinear form, which we trust less, differed from the projected form's by a median of 21%, and had the other sign for 6. In the projected form, second variation came within 10% of self-consistent runs for 56 of the 58 of those that had both."}, "notes": ["These values belong to the calculated collinear order, which may well not be the real one, and another order would have others.", "The anisotropy is for 0 K, and includes the dipolar energy. We haven't tested the orbital moments against measurements.", "The remaining notes are on the crystal's structure and ground state.", "r²SCAN puts the magnetic metals Cr, Fe and Co too low in energy beside many of their compounds, so one that has been made can seem unstable, most of all where that element is among its competing phases.", "r²SCAN can give a metal moments that are too large, or that the real one lacks, and can choose the wrong order."], "caution": "Some of these results are doubtful; see the notes after them.", "values": {"anisotropy_constant_MJ_per_m3": 0.048, "anisotropy_energy_meV_per_magnetic_atom": 0.06, "easy_axis": "c", "hard_axis": "[210]", "direction_is_clear_of_the_k_point_error": true, "orbital_moments_μB": {"spins along c": {"La": -0.004, "Fe": 0.064}, "spins along b": {"La": -0.002, "Fe": 0.059}}}, "structure": {"cell": {"a": 7.293, "c": 4.397}, "sites": [["La", "3f", 0.4069, 0, 0], ["Fe", "1a", 0, 0, 0], ["Ga", "2d", "1/3", "2/3", 0.5], ["Ga", "3g", 0.768, 0, 0.5]], "relaxed_in": "r²SCAN", "starting_structure": "a guess, made by putting other elements into a known structure and scaling its cell"}, "ground_state": {"method": "r²SCAN", "program": "dft", "energy_above_hull_meV_per_atom": 183, "magnetic_order": "antiferromagnetic"}, "notes_on_the_results": {"notes": ["In the calculated order, spins are opposed in all of the Fe–Fe pairs at 4.40 Å. The real crystal's pattern can be another.", "Spin–orbit coupling is added to the collinear state by second variation. In r²SCAN the spin moments within atomic spheres are La ±0.04 and 0.00; Fe ±2.73 μB.", "The easiest direction is c. Spins along b cost 0.060 meV per magnetic atom more, and along [210], the hardest, 0.283. The barrier between the first two is K = 0.048 MJ/m³, to within about 0.012 from the k-points and how they are summed. The order has less symmetry than the crystal, and this is for the domain whose spins are reversed by the shortest step along [110] and kept by that along b.", "In meV per magnetic atom, the energy along b less that along c is made of +0.045 from spin–orbit coupling in second variation with smearing, +0.029 from removing the smearing and −0.014 from the dipolar fields between the atoms (without a sample's shape). Half the change in each element's spin–orbit energy is La −0.140, Fe +0.204, Ga −0.015. That splits what two elements cause together equally between them, and would add up to the first part if second order were exact. The shares leave out what removing the smearing adds, so they are at best a rough guide to which element causes the anisotropy.", "Orbital moments are means over a site's atoms, projected on orthogonalised (Löwdin) atomic orbitals, in second variation, and positive where parallel to the atom's spin.", "The elements' parts nearly cancel, so second variation may be far off a self-consistent result.", "The dipolar part is summed over the spin density of the run without spin–orbit coupling. It leaves out each atom's field on itself, taking an atom to be all the points that lie nearest to it.", "In its projected form, r²SCAN sees the spin density only along the direction that is being tested, so a tilt of the spins away from that direction has no exchange field.", "The finest k-mesh has 1,000 points. The directions' energies are summed on it by tetrahedra, which have no smearing but converge more slowly with the k-mesh. The density, the spin and orbital moments and the elements' shares have a Gaussian smearing of 0.1 eV. The PAW data and the cutoff, of 561 eV, are the defaults of the DFT code.", "The remaining notes are on the crystal's structure and ground state.", "In its magnetic order, a distortion strains the crystal by up to 0.3% and shifts atoms by up to 0.05 Å, which is averaged out in the structure that is given."]}, "run_times": {"this_property": ["r²SCAN single point (18 atoms, 5×5×5 k-mesh, spin-polarised): 72 s on 8 vCPUs (Intel Xeon).", "NumPy and SciPy, dipolar sum over the spin density: 11 s on 8 vCPUs (Intel Xeon).", "r²SCAN single point with force-theorem magnetic anisotropy, continued from the converged state (18 atoms, 5×5×5 k-mesh, 10×10×10 k-mesh for the non-self-consistent bands, spin-polarised): 11 min on 8 vCPUs (Intel Xeon).", "Together these used 1.7 vCPU-hours."]}}